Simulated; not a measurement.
{"title": "an adsorbed TaOCl taking Cl from the terrace, and leaving as TaOCl₂, on Ta(110) with 6 Cl on the cell's terrace", "sort": "a metal adatom's uptake of a ligand, and its desorption", "process": "chemical etching, by neutral molecules or atoms in a vacuum, with no ions, light or solvent", "equation": "*TaOCl + *Cl → TaOCl₂(g)", "notation": "A star marks an atom or group that is bound to the metal, and (g) one molecule in the gas. The adatom is written with every ligand that touches it, whether or not that also touches the terrace.", "surface": "Ta(110), with one Ta adatom as *TaOCl, and 6 further Cl on the terrace in each cell (4.9 per nm²). A learned potential relaxed 240 arrangements, and DFT 3 of the lowest that have just those ligands on the adatom, a further Cl near it and a whole terrace. The lowest that kept those ligands and the terrace in DFT is used, and another form may be lower.", "series": [{"series": "A metal's adatom takes a ligand from the terrace and desorbs (the element that it takes: Cl; the atoms of that element that it already has: 1; its other ligands, which are O atoms: 1; the atoms of that element on the cell's terrace: 6)", "what_changes": "the metal and its face", "here": "Ta on Ta(110)"}, {"series": "A metal's adatom takes a ligand from the terrace and desorbs (the metal and its face: Ta on Ta(110); the element that it takes: Cl; its other ligands, which are O atoms: 1; the atoms of that element on the cell's terrace: 6)", "what_changes": "the atoms of that element that it already has", "here": 1}, {"series": "A metal's adatom takes a ligand from the terrace and desorbs (the metal and its face: Ta on Ta(110); the element that it takes: Cl; the atoms of that element that it already has: 1; its other ligands, which are O atoms: 1)", "what_changes": "the atoms of that element on the cell's terrace", "here": 6}], "method": {"slab": "The slab was cut from the bulk crystal, with 4 atomic layers. The lowest 2 are held at the bulk's places. For this record DFT relaxed all but the 32 held atoms of the slab's 73 (Ta₆₅OCl₇), in a periodic cell of 11.41 by 11.41 Å at 109° (1.23 nm²) that is 25 Å high.", "dft": "Plane-wave PAW DFT, with a cutoff of 540 eV (around which the plane waves fade out), a 3×3 mesh of k-points shifted from Γ by 0.5 and 0.5 of a step, Gaussian smearing of 0.2 eV and a dipole correction. Each gas is one molecule in a box, at the same cutoff. Structures were converged on r²SCAN+rVV10's own forces, to 0.03 eV/Å unless a doubt says otherwise, by our optimiser, in which a learned potential only chooses the next point. Each energy is then a single point with a search for lower electronic states, magnetic ones included. The values in rev-vdW-DF2 and RPBE are such single points on r²SCAN+rVV10's structures, and not those methods' own minima or saddles. RPBE has no dispersion term, so can put a state that dispersion binds, as it does a large adsorbed molecule, far too high.", "search": "Paths were searched with the potential PET-MAD (PET-MAD-S 1.6, learned from r²SCAN without spin), with D3(BJ) added. From 8 choices of reacting atoms it relaxed 384 poses with the bonds half made, tried to climb from 17 of them to saddles, and drove the bonds from 40 other starts, and found 44 paths, repeats included. The choices were of these sorts: with Cl pulled along the terrace; with Cl pulled off the terrace. 8 of the lowest paths were then tried in DFT. The record gives the lowest, preferring those without side reactions. Each saddle has a negative curvature in DFT, and was followed down on both sides. A lower path, or another reaction altogether, may exist. Beside those counts, a second search from 54 new starts, with another learned potential, offered DFT two further paths. A further search with the first potential set a terrace's Cl down all around the group, and pulled it in from 8 places where it came to rest. That gave no path, or none that looked clearly better, for DFT to follow. Lastly, a learned potential tried 256 hops, turns and uptakes, in search of a lower route, with any minima that the terrace's symmetry or an exchange of like atoms relates taken as one. That gave none.", "zero_point_terms": "They are harmonic, from the vibrations of 8 atoms at and around the reacting bonds, with all the others held.", "warnings": "The optimiser's points go through the program's interface for dynamics, which can warn of a trajectory's energy whenever the search jumps to an unrelated structure. A real change of electronic state at a given structure shows against its single point, and is then listed as a doubt."}, "known_errors": ["This sort of step hasn't been checked against measurements. In a related check of 14 measured bonds of H, O, Cl and I atoms to metals, r²SCAN+rVV10 overbound by a mean 12% (28% in the four with a halogen), where RPBE erred by 5%.", "In 25 such steps whose site and path were searched again, from other seeds and harder, the barrier moved by a mean 0.09 eV (16%). It fell by 0.1 to 0.2 eV in four, and rose by 0.1 to 0.5 eV in six. ", "Energies are electronic ones, extrapolated to no smearing, with no zero-point, thermal or entropy terms and no spin–orbit coupling. They hold for this slab and coverage, and the slab's size wasn't varied for this case.", "The adatom stands for one that a step edge, an ion or earlier etching has supplied, and the cost of making it isn't included. Real metals often etch through a thicker reacted layer, or as dimers and trimers, which weren't calculated."], "doubts": ["The leaving molecule has an open shell, for which semilocal DFT without spin–orbit coupling is less sure. That bears only on the energies to the gas."], "reacting_bonds": {"mechanism_searched": "The adatom binds one more Cl, which may also stay bound to the terrace. The path ends at the adsorbed TaOCl₂, if that has a minimum, and the desorption is then given only as an energy.", "bonds_to_form": ["Ta65–Cl68"], "bonds_free_to_break_or_stay": ["Ta57–Cl68", "Ta56–Cl68"]}, "outcome": "Two saddles were found on the path. The step's largest rise is from the surface before the step to the products apart. At the path's end the new ligand is on 3 terrace atoms.", "values": [{"quantity": "barrier", "definition": "The energy of saddle 2 less that of the surface before the step. It's the path's largest rise from a minimum to a later saddle.", "eV": {"r²SCAN+rVV10": 0.49, "rev-vdW-DF2": 0.48, "RPBE": 0.53}, "agreement": "The slab's 2 methods with dispersion span 0.01 eV, or 2% of r²SCAN+rVV10's value.", "zero_point_term_to_add_eV": {"r²SCAN+rVV10": -0.01}}, {"quantity": "reverse barrier", "definition": "The energy of saddle 2 less that of the path's end. It's the largest such rise on the way back from the path's end, from a minimum that has the new bond, and before any clearly lower one that lacks it.", "eV": {"r²SCAN+rVV10": 0.05, "rev-vdW-DF2": 0.05, "RPBE": 0.03}, "agreement": "The slab's 2 methods with dispersion span 0.00 eV.", "zero_point_term_to_add_eV": {"r²SCAN+rVV10": -0.01}}, {"quantity": "largest rise", "definition": "Each method's own largest rise from one state to a later one, between the reactants and the products, among the states that it calculated. In r²SCAN+rVV10 it's from the surface before the step to the products apart.", "eV": {"r²SCAN+rVV10": 5.26, "rev-vdW-DF2": 4.78, "RPBE": 3.24}, "agreement": "The slab's 2 methods with dispersion span 0.48 eV, or 9% of r²SCAN+rVV10's value.", "zero_point_term_to_add_eV": {"r²SCAN+rVV10": -0.02}}, {"quantity": "reaction energy", "definition": "The energy of the products apart less that of the surface before the step. It's negative where the step releases energy. The surface after is the lowest of 3 relaxed forms.", "eV": {"r²SCAN+rVV10": 5.26, "rev-vdW-DF2": 4.78, "RPBE": 3.24}, "agreement": "The slab's 2 methods with dispersion agree on the sign, and span 0.48 eV, or 9% of r²SCAN+rVV10's value. RPBE, without dispersion, has the same sign as r²SCAN+rVV10.", "zero_point_term_to_add_eV": {"r²SCAN+rVV10": -0.02}}, {"quantity": "reaction energy before anything leaves", "definition": "The energy of the path's end less that of the surface before the step. The path's end may not be the adsorbed product's lowest form.", "eV": {"r²SCAN+rVV10": 0.44, "rev-vdW-DF2": 0.43, "RPBE": 0.49}, "agreement": "The slab's 2 methods with dispersion agree on the sign, and span 0.01 eV, or 2% of r²SCAN+rVV10's value. RPBE, without dispersion, has the same sign as r²SCAN+rVV10.", "zero_point_term_to_add_eV": {"r²SCAN+rVV10": 0.0}}, {"quantity": "desorption energy of what leaves", "definition": "The energy of the products apart less that of the path's end. It includes the surface's relaxation afterwards, and no barrier to it was searched for. The path's end may not be the adsorbed product's lowest form.", "eV": {"r²SCAN+rVV10": 4.82, "rev-vdW-DF2": 4.35, "RPBE": 2.74}, "agreement": "The slab's 2 methods with dispersion agree on the sign, and span 0.47 eV, or 10% of r²SCAN+rVV10's value. RPBE, without dispersion, has the same sign as r²SCAN+rVV10.", "zero_point_term_to_add_eV": {"r²SCAN+rVV10": -0.02}}, {"quantity": "reaction energy to the lowest adsorbed product found", "definition": "The energy of the lowest adsorbed product found, less that of the surface before the step. It came from a later check, which compared the minima that DFT had already met with any new ones that a learned potential proposed and DFT relaxed. No path to it is given. In it the adatom is on 4 terrace atoms, and has O at 1.96 Å (on 3 terrace atoms), Cl at 2.33 Å (clear of the terrace) and Cl at 2.62 Å (on 3 terrace atoms).", "eV": {"r²SCAN+rVV10": 0.24, "rev-vdW-DF2": 0.24, "RPBE": 0.33}, "agreement": "The slab's 2 methods with dispersion agree on the sign, and span 0.00 eV, or 0% of r²SCAN+rVV10's value. RPBE, without dispersion, has the same sign as r²SCAN+rVV10."}, {"quantity": "desorption energy from the lowest adsorbed product found", "definition": "The energy of the products apart less that of this adsorbed product. No barrier to it was searched for.", "eV": {"r²SCAN+rVV10": 5.02, "rev-vdW-DF2": 4.54, "RPBE": 2.9}, "agreement": "The slab's 2 methods with dispersion agree on the sign, and span 0.48 eV, or 10% of r²SCAN+rVV10's value. RPBE, without dispersion, has the same sign as r²SCAN+rVV10."}], "rate_constants": {"about": "log₁₀ of rates in s⁻¹ over one saddle at one site, by harmonic transition-state theory. Each takes its method's energies, and r²SCAN+rVV10's quantum vibrations of the atoms that the zero-point terms cover, with those under 50 cm⁻¹ raised to that. The spread is that of the methods with dispersion. It isn't the whole error, since tunnelling, other paths, anharmonic motion and the other atoms' entropy are left out. None is given where a barrier is too low for the theory, or from a molecule that the method binds by under 3kT. They haven't been checked against measurements, and aren't rates of growth or etching.", "tables": [{"of": "From the surface before the step over saddle 2. The products lie above this saddle, so the whole step can be far slower.", "rates": [{"celsius": 25, "log10_per_second": {"r²SCAN+rVV10": 4.2, "rev-vdW-DF2": 4.3, "RPBE": 3.5}, "spread_in_decades": 0.1}, {"celsius": 250, "log10_per_second": {"r²SCAN+rVV10": 7.7, "rev-vdW-DF2": 7.8, "RPBE": 7.3}, "spread_in_decades": 0.1}, {"celsius": 600, "log10_per_second": {"r²SCAN+rVV10": 9.6, "rev-vdW-DF2": 9.6, "RPBE": 9.4}, "spread_in_decades": 0.0}]}, {"of": "Backwards from the path's end over saddle 2.", "rates": [{"celsius": 25, "log10_per_second": {"r²SCAN+rVV10": 11.7, "rev-vdW-DF2": 11.8, "RPBE": null}, "spread_in_decades": 0.1}, {"celsius": 250, "log10_per_second": {"r²SCAN+rVV10": 12.1, "rev-vdW-DF2": 12.1, "RPBE": null}, "spread_in_decades": 0.0}, {"celsius": 600, "log10_per_second": {"r²SCAN+rVV10": 12.3, "rev-vdW-DF2": 12.3, "RPBE": null}, "spread_in_decades": 0.0}]}]}, "notes": ["In the surface after the step the other adsorbed Cl atoms are in the lowest arrangement that was relaxed for this record, so the energies to the gas include their rearranging."], "states": {"about": "All of these are r²SCAN+rVV10's, unless a key names another method. An atom's number is its place in the cell, and a bonded neighbour is any atom within about 1.3 times the sum of the covalent radii, which at a saddle can be a mere contact. Energies count from the surface before the step, with any arriving gas far away. An imaginary wavenumber is from DFT's curvature along a direction that the optimiser's model gave, so its size is a lower limit. Atoms' moments are Hirshfeld's. Where a molecule has no bound empty level, its LUMO is a state of its box. A d band's centre is taken from 10 eV below the Fermi level to 5 eV above. The dipole is the whole cell's, and is positive where its positive end is on top.", "in_order": [{"state": "the surface before the step", "is": "a minimum", "energy_eV": 0.0, "lengths_Å": {"Ta65–Cl68": 4.23, "Ta57–Cl68": 2.54, "Ta56–Cl68": 2.55}, "bonded_neighbours_Å": {"Ta56": "Cl68 2.55, 10 Ta at 2.77 to 3.48", "Ta57": "Cl68 2.54, 10 Ta at 2.77 to 3.48", "Ta65": "O66 1.93, Cl67 2.32, Ta54 2.59, Ta53 2.85, Ta49 2.94, Ta50 3.12", "Cl68": "Ta57 2.54, Ta56 2.55, Ta53 2.73"}, "bader_charges_e": {"Ta56": 0.08, "Ta57": 0.09, "Ta65": 0.97, "Cl68": -0.72}, "work_function_eV": 4.51, "d_band_centres_from_the_fermi_level_eV": {"Ta56": 0.48, "Ta57": 0.46, "Ta65": 0.48}, "dipole_e_Å": 0.33}, {"state": "the path's start", "is": "a minimum", "energy_eV": 0.0, "lengths_Å": {"Ta65–Cl68": 4.21, "Ta57–Cl68": 2.54, "Ta56–Cl68": 2.55}}, {"state": "saddle 1", "is": "a saddle", "energy_eV": 0.43, "lengths_Å": {"Ta65–Cl68": 3.78, "Ta57–Cl68": 2.45, "Ta56–Cl68": 3.55}, "angles_deg": {"Ta57–Cl68–Ta65": 120, "Ta56–Cl68–Ta65": 97}, "imaginary_wavenumber_per_cm": 90, "bonded_neighbours_Å": {"Ta56": "10 Ta at 2.78 to 3.44", "Ta57": "Cl68 2.45, 10 Ta at 2.82 to 3.44", "Ta65": "O66 2.00, Cl67 2.31, Ta54 2.63, Ta49 2.81, Ta50 2.95, Ta53 3.00", "Cl68": "Ta57 2.45, Ta53 2.57"}, "bader_charges_e": {"Ta56": -0.04, "Ta57": 0.22, "Ta65": 0.86, "Cl68": -0.7}, "work_function_eV": 4.47, "dipole_e_Å": 0.36, "other_bonds_since_the_reactants": "Ta61–O66 formed"}, {"state": "intermediate 1", "is": "a minimum", "energy_eV": 0.17, "lengths_Å": {"Ta65–Cl68": 3.66, "Ta57–Cl68": 2.49, "Ta56–Cl68": 4.16}, "bonded_neighbours_Å": {"Ta56": "10 Ta at 2.76 to 3.34", "Ta57": "Cl68 2.49, 10 Ta at 2.80 to 3.34", "Ta65": "O66 2.00, Cl67 2.31, Ta54 2.65, Ta49 2.78, Ta50 2.91, Ta53 3.07", "Cl68": "Ta57 2.49, Ta58 2.56, Ta53 2.65"}, "bader_charges_e": {"Ta56": -0.06, "Ta57": 0.2, "Ta65": 0.85, "Cl68": -0.72}, "work_function_eV": 4.47, "dipole_e_Å": 0.36, "other_bonds_since_the_reactants": "Ta58–Cl68 and Ta61–O66 formed"}, {"state": "saddle 2", "is": "a saddle", "energy_eV": 0.49, "lengths_Å": {"Ta65–Cl68": 2.97, "Ta57–Cl68": 3.05, "Ta56–Cl68": 4.49}, "angles_deg": {"Ta57–Cl68–Ta65": 133, "Ta56–Cl68–Ta65": 93}, "imaginary_wavenumber_per_cm": 81, "bonded_neighbours_Å": {"Ta56": "10 Ta at 2.79 to 3.33, Cl73 3.08", "Ta57": "10 Ta at 2.79 to 3.33, Cl68 3.05", "Ta65": "O66 1.96, Cl67 2.33, Cl68 2.97, Ta54 2.69, Ta49 2.70, Ta50 2.92, Ta53 3.21", "Cl68": "Ta53 2.52, Ta58 2.53, Ta54 2.91, Ta65 2.97, Ta57 3.05"}, "bader_charges_e": {"Ta56": -0.04, "Ta57": 0.01, "Ta65": 1.0, "Cl68": -0.73}, "work_function_eV": 4.54, "dipole_e_Å": 0.31, "other_bonds_since_the_reactants": "Ta54–Cl68, Ta58–Cl68 and Ta61–O66 formed"}, {"state": "the path's end", "is": "a minimum", "energy_eV": 0.44, "lengths_Å": {"Ta65–Cl68": 2.62, "Ta57–Cl68": 3.51, "Ta56–Cl68": 4.73}, "bonded_neighbours_Å": {"Ta56": "10 Ta at 2.79 to 3.31", "Ta57": "10 Ta at 2.75 to 3.31", "Ta65": "O66 1.96, Cl67 2.33, Cl68 2.62, Ta49 2.69, Ta54 2.72, Ta50 2.94, Ta53 3.23", "Cl68": "Ta53 2.56, Ta58 2.61, Ta65 2.62, Ta54 2.67"}, "bader_charges_e": {"Ta56": -0.06, "Ta57": -0.04, "Ta65": 1.1, "Cl68": -0.75}, "work_function_eV": 4.58, "dipole_e_Å": 0.28, "other_bonds_since_the_reactants": "Ta54–Cl68, Ta58–Cl68 and Ta61–O66 formed"}, {"state": "the surface after the step", "is": "a minimum", "bonded_neighbours_Å": {"Ta56": "Cl69 2.51, 10 Ta at 2.74 to 3.54", "Ta57": "Cl69 2.51, 10 Ta at 2.72 to 3.54"}, "bader_charges_e": {"Ta56": 0.09, "Ta57": 0.1}, "work_function_eV": 4.35, "dipole_e_Å": 0.47}, {"state": "the leaving gas", "is": "a molecule of TaOCl₂", "lengths_Å": {"Ta65–Cl68": 2.28}, "bonded_neighbours_Å": {"Ta65": "O66 1.70, Cl68 2.28, Cl67 2.28", "Cl68": "Ta65 2.28"}, "bader_charges_e": {"Ta65": 2.12, "Cl68": -0.6}, "moments_muB": {"molecule": 1.0, "Ta65": 1.0}, "homo_lumo_gap_eV": {"r²SCAN+rVV10": 2.49}}]}, "structures": {"about": "Positions in Å of the reacting groups and the atoms that hold them, with the vacuum along +z. The minima and saddles are r²SCAN+rVV10's. The slab is periodic in its plane, so two bonded atoms may be printed a cell apart.", "the path's start": "Ta49 3.82 5.32 12.83; Ta50 2.92 8.09 12.98; Ta53 6.57 5.40 13.00; Ta54 5.77 8.17 12.70; Ta56 7.53 2.62 12.91; Ta57 9.53 5.46 12.87; Ta58 8.54 8.06 12.98; Ta61 0.90 5.39 12.95; Ta65 5.11 6.96 14.90; O66 3.27 6.60 14.45; Cl67 6.32 7.33 16.84; Cl68 8.31 4.23 14.73", "saddle 1": "Ta49 3.83 5.26 12.73; Ta50 2.84 8.08 12.93; Ta53 6.55 5.35 13.03; Ta54 5.70 8.12 12.78; Ta56 7.62 2.62 12.91; Ta57 9.59 5.44 12.97; Ta58 8.52 8.08 13.04; Ta61 1.07 5.45 13.04; Ta65 4.71 6.86 14.86; O66 2.86 6.40 14.28; Cl67 5.79 7.47 16.82; Cl68 8.21 5.43 14.99", "saddle 2": "Ta49 3.85 5.23 12.75; Ta50 2.85 8.08 12.93; Ta53 6.58 5.24 12.95; Ta54 5.68 8.08 12.91; Ta56 7.65 2.66 12.91; Ta57 9.50 5.42 12.91; Ta58 8.59 8.14 12.98; Ta61 1.04 5.47 13.03; Ta65 4.51 6.71 14.91; O66 2.70 6.36 14.26; Cl67 5.03 7.07 17.15; Cl68 7.48 6.74 14.77", "the path's end": "Ta49 3.86 5.23 12.75; Ta50 2.83 8.08 12.94; Ta53 6.61 5.28 12.96; Ta54 5.63 8.10 12.90; Ta56 7.65 2.68 12.92; Ta57 9.53 5.40 12.85; Ta58 8.56 8.09 12.99; Ta61 1.05 5.46 13.03; Ta65 4.48 6.70 14.93; O66 2.68 6.35 14.26; Cl67 4.67 6.95 17.24; Cl68 7.09 6.96 14.83"}, "run_times": ["search for an adatom's site with the learned potential PET-MAD and D3(BJ), 2 runs (73 atoms): 254 to 442 s each on 16 vCPUs (Intel Xeon).", "r²SCAN+rVV10 relaxation, with the learned potential PET-MAD choosing the steps, 11 runs (69 to 73 atoms): 351 to 1,314 s each on 16 vCPUs (AMD EPYC, AMD EPYC 9755, Intel Xeon).", "r²SCAN+rVV10 single point, with a search for lower electronic states, 16 runs (69 to 73 atoms): 1,539 to 4,898 s each on 16 vCPUs (AMD EPYC, Intel Xeon, Intel Xeon 6975P-C).", "r²SCAN+rVV10 relaxations of a molecule in the DFT code, from several shapes and spins (4 atoms): 487 s on 8 vCPUs (Intel Xeon).", "starts for a second search with the learned potential PET-MAD and D3(BJ), 2 runs (73 atoms): 134 to 157 s each on 8 vCPUs (AMD EPYC).", "searches for saddles and their ends with a learned potential, and not DFT, 7 runs (73 atoms): 42 to 116 s each on one shared H100.", "single points on a second search's paths with the learned potential PET-MAD and D3(BJ), 2 runs (73 atoms): 79 to 81 s each on 4 vCPUs (AMD EPYC, Intel Xeon).", "search for the step's paths with the learned potential PET-MAD and D3(BJ), 2 runs (73 atoms): 915 to 1,653 s each on 16 vCPUs (AMD EPYC).", "r²SCAN+rVV10 search for saddles and their ends in the DFT code, with the learned potential PET-MAD choosing the steps (73 atoms): 20,800 s on 16 vCPUs (AMD EPYC).", "relaxations with the learned potential PET-MAD and D3(BJ) (69 atoms): 206 s on 8 vCPUs (AMD EPYC).", "r²SCAN+rVV10 relaxation of a molecule in the DFT code, with the learned potential PET-MAD choosing the steps, 2 runs (4 atoms): 169 to 459 s each on 8 vCPUs (Intel Xeon).", "r²SCAN+rVV10 single point of a molecule in the DFT code, with a search for lower electronic states, 2 runs (4 atoms): 85 to 111 s each on 8 vCPUs (Intel Xeon).", "rev-vdW-DF2 single point of a molecule in the DFT code, with a search for lower electronic states (4 atoms): 70 s on 8 vCPUs (AMD EPYC).", "RPBE single point of a molecule in the DFT code, with a search for lower electronic states (4 atoms): 41 s on 8 vCPUs (AMD EPYC).", "rev-vdW-DF2 single point, with a search for lower electronic states, 3 runs (73 atoms): 1,477 to 2,224 s each on 16 vCPUs (AMD EPYC 9755, Intel Xeon).", "RPBE single point, with a search for lower electronic states, 3 runs (73 atoms): 737 to 2,706 s each on 16 vCPUs (AMD EPYC, AMD EPYC 9755, Intel Xeon).", "rev-vdW-DF2 single points on 4 structures in the DFT code, with a search for lower electronic states (73 atoms): 3,631 s on 16 vCPUs (Intel Xeon).", "RPBE single points on 4 structures in the DFT code, with a search for lower electronic states (73 atoms): 7,054 s on 16 vCPUs (Intel Xeon).", "r²SCAN+rVV10 force constants by finite differences in the DFT code, 6 runs (69 to 73 atoms): 1,590 to 10,270 s each on 16 vCPUs (AMD EPYC, Intel Xeon).", "r²SCAN+rVV10 force constants by finite differences in the DFT code (4 atoms): 344 s on 8 vCPUs (AMD EPYC).", "search for paths from an adatom's other sides with the learned potential PET-MAD and D3(BJ) (73 atoms): 1,020 s on 16 vCPUs (AMD EPYC).", "relaxations with a learned potential, and not DFT (73 atoms): 1 s on one shared H100."]}